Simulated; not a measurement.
{"formula": "Na3Np2VSe6", "space_group": "C2/m", "property": "magnetic ground state among collinear orders", "method": {"name": "r²SCAN", "program": "dft", "known_error": "On compounds of Ce, Yb and the actinides in our tests, it told rightly whether a magnet has a net moment or is an antiferromagnet in 29 of 41, and gave moments to 30 of 43 that have no magnetic order."}, "notes": ["The moments are spins alone, and a site's is that within a sphere whose radius is about 0.4 of its atom's shortest bond.", "A label such as Se1 counts that element's sites, in the structure's order.", "The values with spin–orbit coupling rest on a further run, with no atom moved and the spins started along c. All the others leave it out. A small change in an actinide's spin doesn't show that the coupling matters little.", "The polarisation is averaged over about 0.1 eV.", "A partly filled 5f shell has several states in r²SCAN, and a calculation can end in one that is up to 0.1 eV per atom above the lowest, with another gap and another ranking of the magnetic orders.", "The moments on neptunium are the spins alone, without the orbital moment, which opposes the spin and is usually as large or larger. The real moments on neptunium, and their order, may be quite different, or they may vanish.", "The ground state's two gaps alone don't show whether spin–orbit coupling has inverted the bands.", "r²SCAN can give a metal moments that are too large, or that the real one lacks, and can choose the wrong order."], "caution": "Some of these results are doubtful; see the notes after them.", "values": {"magnetic_order": "ferromagnetic", "kind_of_order_is_decided_in_this_method": false, "net_moment_μB_per_formula_unit": 10.0, "magnetisation_T": 0.39, "site_moments_μB": {"Np": 3.52, "V": 2.42, "Se1": -0.06, "Se2": -0.06}, "spin_polarisation_at_fermi_level_percent": 100, "whole_band_gap_of_the_insulating_spin_eV": 2.92, "with_spin_orbit": {"sizes_of_spin_moments_μB": {"Np": 3.35, "V": 2.45}, "net_spin_moment_μB_per_formula_unit": 9.74}, "without_it_on_the_same_k_points": {"sizes_of_spin_moments_μB": {"Np": 3.52, "V": 2.42}, "net_spin_moment_μB_per_formula_unit": 10.0}, "list_of_orders_from_another_structure_or_filling": [{"order": "spins opposed in half of the Np–Np pairs at 4.07 Å, half at 7.31 Å and half at 7.32 Å", "energy_meV_per_magnetic_atom": -2.9}, {"order": "parallel spins", "energy_meV_per_magnetic_atom": 0}, {"order": "spins opposed in none of the Np–Np pairs at 4.07 Å, all at 7.31 Å and all at 7.32 Å", "energy_meV_per_magnetic_atom": 0.4}, {"order": "spins opposed in half of the Np–Np pairs at 4.07 Å, half at 7.31 Å and none at 7.32 Å", "energy_meV_per_magnetic_atom": 2.9}, {"order": "spins opposed in all of the Np–Np pairs at 4.07 Å, none at 7.31 Å and all at 7.32 Å", "energy_meV_per_magnetic_atom": 31}, {"order": "Np opposed to V", "energy_meV_per_magnetic_atom": 45}]}, "structure": {"cell": {"a": 7.088, "b": 12.197, "c": 7.322, "beta": 108.57}, "sites": [["Na", "2a", 0, 0, 0], ["Na", "4g", 0, 0.3321, 0], ["Np", "4h", 0, 0.1673, 0.5], ["V", "2d", 0, 0.5, 0.5], ["Se", "4i", 0.2621, 0, 0.7258], ["Se", "8j", 0.235, 0.3421, 0.7279]], "relaxed_in": "r²SCAN", "starting_structure": "a calculated one from the Alexandria database"}, "ground_state": {"method": "r²SCAN", "program": "dft", "energy_above_hull_meV_per_atom": 15}, "notes_on_the_results": {"notes": ["By their coarse meshes of k-points, the list's energies can be several meV off.", "The runs in the list of orders had another structure, spin state or filling of the orbitals than the ground state, so their energies don't measure the coupling of its spins.", "The magnetic order is undecided, since an order that lay near or below parallel spins in rougher runs has no final run on this structure. The values are for the lowest that has one.", "This is the lowest state found from 14 collinear starts. The list's distances and energies, per Np or V atom, are from rougher runs with fewer k-points, on the structure to which parallel spins first relaxed. With the two compared states relaxed and with the full k-points, the best other state (spins opposed in all of the pairs at 4.07 Å, all at 7.31 Å and none at 7.32 Å) lies 22 meV per Np or V atom higher. The list leaves out further states, from +3.2 up.", "Parallel spins gain 37 meV per Np or V atom by a distortion that changes the crystal's symmetry, to which an opposed order led. Much of that gain may come from another filling of the f orbitals, and not from the atoms' moves.", "Another order, which lay 0.4 meV per Np or V atom above parallel spins in the rougher runs, has no final run on this state's structure. So their lead may be smaller.", "It is a half-metal, with its gap in the minority spin. r²SCAN puts the filled 5f levels of neptunium too high and the empty ones too low, which can close a gap, and then makes its magnetic order and spin polarisation unreliable.", "The ground state's bands, in r²SCAN, touch or overlap only slightly, and that functional can close a real gap."]}}